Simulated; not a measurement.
{"formula": "CrPaRuO6", "space_group": "P-31c", "property": "magnetic ground state among collinear orders", "method": {"name": "r²SCAN+U (U = 1 eV on Cr)", "program": "dft", "known_error": "On oxides and halides with a U in our tests, it told rightly whether a magnet has a net moment or is an antiferromagnet in 158 of 184, missed measured ordered moments by 0.3 μB on average, and gave an order to 10 of 11 that really have none."}, "notes": ["The moments are spins alone, and a site's is that within a sphere whose radius is about 0.4 of its atom's shortest bond. That holds only a third to three quarters of a 4d or 5d ion's spin.", "The values with spin–orbit coupling rest on a further run, with no atom moved and the spins started along c. All the others leave it out.", "Few compounds of Pa have been made, so a missing competing phase is likelier than usual.", "The magnetic orders were compared without spin–orbit coupling, which is strong on Ru, and can change which is lowest."], "caution": "Some of these results are doubtful; see the notes after them.", "values": {"magnetic_order": "ferrimagnetic", "kind_of_order_is_decided_in_this_method": false, "net_moment_μB_per_formula_unit": 1.0, "magnetisation_T": 0.11, "site_moments_μB": {"Cr": 2.34, "Ru": -1.08, "O": [-0.05, -0.09]}, "with_spin_orbit": {"sizes_of_spin_moments_μB": {"Cr": 2.34, "Ru": 1.07}, "net_spin_moment_μB_per_formula_unit": 1.01}, "without_it_on_the_same_k_points": {"sizes_of_spin_moments_μB": {"Cr": 2.34, "Ru": 1.08}, "net_spin_moment_μB_per_formula_unit": 1.0}, "list_of_orders": [{"order": "spins opposed in 2/3 of the Cr–Ru pairs at 3.73 Å, none of the Ru–Ru pairs at 4.32 Å and 2/3 of the Cr–Cr pairs at 5.27 Å", "energy_meV_per_magnetic_atom": -81}, {"order": "the ground state's order (spins opposed in all of the Cr–Ru pairs at 3.73 Å, none of the Ru–Ru pairs at 4.32 Å and none of the Cr–Cr pairs at 5.27 Å)", "energy_meV_per_magnetic_atom": -78}, {"order": "spins opposed in half of the Cr–Ru pairs at 3.73 Å, all of the Ru–Ru pairs at 4.32 Å and 2/3 of the Cr–Cr pairs at 5.27 Å", "energy_meV_per_magnetic_atom": -64}, {"order": "parallel spins", "energy_meV_per_magnetic_atom": 0}]}, "structure": {"cell": {"a": 5.266, "c": 8.619}, "sites": [["Cr", "2c", "1/3", "2/3", 0.25], ["Pa", "2d", "2/3", "1/3", 0.25], ["Ru", "2b", 0, 0, 0], ["O", "12i", 0.0273, 0.3371, 0.1251]], "relaxed_in": "r²SCAN+U (U = 1 eV on Cr)", "starting_structure": "a calculated one from the Alexandria database"}, "ground_state": {"method": "r²SCAN+U", "program": "dft", "energy_above_hull_meV_per_atom": 213}, "notes_on_the_results": {"notes": ["By their coarse meshes of k-points, the list's energies can be several meV off.", "The magnetic order is undecided, since the states that were compared may fill their orbitals differently. The values are for the one that ends lowest. Spins are opposed in all of the Cr–Ru pairs at 3.73 Å and in none of the Ru–Ru pairs at 4.31 Å.", "This is the lowest state found from 13 collinear starts. The list's distances and energies, per Cr or Ru atom, are from rougher runs with fewer k-points, on the structure to which parallel spins first relaxed. With the two compared states relaxed and with the full k-points, this state lies 58 meV per Cr or Ru atom below parallel spins. The order that is lowest in the list ends 13.7 meV per Cr or Ru atom above this one. The list leaves out further states, from −58 up.", "The starting structure's symmetry leaves electrons in a partly filled degenerate level, which this order's lower symmetry splits. Parallel spins weren't found with it split alike, so the difference between the two isn't a coupling of spins alone.", "A distortion to a lower symmetry strains the crystal by up to 0.8% and shifts atoms by up to 0.02 Å, which is averaged out in the structure that is given. Before that averaging, Ru has 6 O (2 at 1.99, 2 at 2.03 and 2 at 2.04 Å).", "The electrons with a U may settle in several states, and this is the lowest that a search found in this cell.", "The crystal has moments on Ru, which has no U, and in our tests on such compounds so narrow a gap in r²SCAN+U was typically a seventh of HSE06's."]}}